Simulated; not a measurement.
{"formula": "Sr2MgPt3Sb4", "space_group": "P-4m2", "property": "relaxed structure and formation energy", "method": {"name": "r²SCAN", "program": "our DFT code", "known_error": "On compounds other than oxides and halides in our tests, it missed measured formation enthalpies by 0.06 eV per atom and volumes by 1.6% on average. Its competing phases and elements may have used any of our builds. Put on one zero, their energies agreed within 0.13 meV per atom in nine of ten, but about one magnetic run in fifty ended in another state."}, "notes": ["A learned potential took the relaxation's first steps, and DFT finished it. No distortion of lower symmetry was looked for, except any that an order of spins or orbitals brings, so the crystal may be unstable against one.", "The values with spin–orbit coupling rest on a further run, with no atom moved. All the others leave it out. In our tests on six compounds, our DFT code and VASP differed by 0.01 eV per atom on average in the coupling's effect on the formation energy.", "The hull is built from a list of measured and predicted phases of these elements, in the same method. Most of those were relaxed by a learned potential and then loosely by DFT, which in a few left the potential's cell as it was.", "In our tests the cohesive energies of 22 transition metals missed by 0.4 eV per atom on average, and a compound carries its elements' errors in proportion.", "The states at the Fermi level are averaged over about 0.1 eV.", "A label such as Pt1 counts that element's sites, in the structure's order.", "Our list of phases has no other structure of this formula, so none was compared."], "values": {"formation_energy_eV_per_atom": -0.85, "energy_above_hull_meV_per_atom": 73, "cohesive_energy_eV_per_atom": 4.1, "band_gap_eV": 0.0, "states_at_fermi_level_per_eV_per_atom": 0.26, "unenhanced_sommerfeld_coefficient_mJ_per_K2_per_mol_of_atoms": 0.61, "density_g_per_cm3": 8.77, "volume_Å3_per_atom": 24.09, "magnetic_order": "none", "formation_energy_with_spin_orbit_eV_per_atom": -0.826, "band_gap_with_spin_orbit_eV": 0.0, "states_at_fermi_level_with_spin_orbit_per_eV_per_atom": 0.27, "dimensions_of_bonding": 3, "is_polar": false, "nearest_neighbours_Å": {"Pt–Sb": 2.66, "Mg–Sb": 2.81, "Sr–Sb": 3.52}, "neighbours": {"Sr": "8 Sb (4 at 3.52 and 4 at 3.60 Å), 6 Pt (4 at 3.56 and 2 at 3.67 Å) and 2 Mg at 3.67 Å", "Mg": "4 Sb at 2.81 Å, 4 Pt at 3.28 Å and 4 Sr at 3.67 Å", "Pt1": "4 Sb at 2.81 Å, 4 Mg at 3.28 Å and 4 Sr at 3.67 Å", "Pt2": "5 Sb (1 at 2.66 and 4 at 2.69 Å) and 4 Sr at 3.56 Å", "Sb1 and Sb2": "4 Pt at 2.69 Å, 4 Sb at 3.28 Å and 4 Sr at 3.60 Å [distorted cuboctahedron]", "Sb3": "3 Pt (1 at 2.66 and 2 at 2.81 Å), 2 Mg at 2.81 Å and 4 Sr at 3.52 Å"}, "lowest_mixture_of_other_formulas": [{"formula": "SrPtSb", "space_group": "I4_1md", "share_of_atoms": 0.45, "formation_energy_eV_per_atom": -1.09, "structure_is_from": "Alexandria"}, {"formula": "MgPtSb", "space_group": "F-43m", "share_of_atoms": 0.3, "formation_energy_eV_per_atom": -0.787, "structure_is_from": "the Materials Project"}, {"formula": "PtSb2", "space_group": "Pa-3", "share_of_atoms": 0.15, "formation_energy_eV_per_atom": -0.53, "structure_is_from": "the Materials Project"}, {"formula": "SrSb", "space_group": "P-62m", "share_of_atoms": 0.1, "formation_energy_eV_per_atom": -1.17, "structure_is_by_analogy": true}], "energy_above_that_mixture_meV_per_atom": 73}, "structure": {"cell": {"a": 4.637, "c": 11.201}, "sites": [["Sr", "2g", 0, 0.5, 0.2544], ["Mg", "1a", 0, 0, 0], ["Pt", "1b", 0.5, 0.5, 0], ["Pt", "2g", 0, 0.5, 0.6215], ["Sb", "1c", 0.5, 0.5, 0.5], ["Sb", "1d", 0, 0, 0.5], ["Sb", "2g", 0, 0.5, 0.8588]], "relaxed_in": "r²SCAN", "before_relaxation": {"source": "a calculated one from the Alexandria database", "space_group": "P-4m2", "cell": {"a": 4.657, "c": 11.321}, "sites": [["Sr", "2g", 0, 0.5, 0.2534], ["Mg", "1a", 0, 0, 0], ["Pt", "1b", 0.5, 0.5, 0], ["Pt", "2g", 0, 0.5, 0.6241], ["Sb", "1c", 0.5, 0.5, 0.5], ["Sb", "1d", 0, 0, 0.5], ["Sb", "2g", 0, 0.5, 0.8591]]}}, "notes_on_the_results": {"notes": ["The formation energy is relative to fcc Sr (ferromagnetic in r²SCAN, unlike the real metal; the moments lower that metal by about 8 meV per Sr atom), hcp Mg, fcc Pt and rhombohedral Sb.", "No lower state came from starting with parallel spins."]}, "run_times": {"relaxation_and_ground_state": ["The learned potential PET-MAD, first guess at the structure, which DFT may not use (10 atoms): 13 s on 4 vCPUs (AMD EPYC).", "Our DFT code, r²SCAN single point, 5 runs (10 atoms): from 12 s (128 k-points, light settings) to 29 s (384 k-points) on 4 vCPUs (AMD EPYC), summing to 99 s.", "Our DFT code, r²SCAN relaxation (10 atoms, 192 k-points, 5 steps): 15 s on 16 vCPUs (AMD EPYC).", "Our DFT code, r²SCAN single point with band energies (10 atoms, 196 k-points, bands at 101 k-points): 16 s on 16 vCPUs (AMD EPYC).", "Our DFT code, r²SCAN single point with density of states (10 atoms, 147 k-points, 1,176-point k-mesh for the density of states): 17 s on 16 vCPUs (AMD EPYC).", "Our DFT code, r²SCAN+SOC single point with density of states (10 atoms, 147 k-points, 1,176-point k-mesh for the density of states): 47 s on 16 vCPUs (AMD EPYC).", "Together these used 33 vCPU-minutes."]}}